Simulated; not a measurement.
{"material": "amorphous Si₅₆Ge₄₄ oxide", "nominal_atomic_percent": {"Ge": 14.67, "O": 66.67, "Si": 18.67}, "how_its_cells_were_made": "The learned potential PET-MAD-S 1.6 cooled 6 melts of about 102 atoms (starting temperature 4000 to 4400 K) at 87 to 97 K/ps, with its pressure corrected to DFT's, to 45% of their starting temperature, and then to 300 K in a few ps. VASP, in r²SCAN+rVV10 without spin, then relaxed each glass's atoms and volume at 0 K. Springs kept the hot anions from pairing. So fast a quench leaves more disorder than a real glass has, and the composition may really crystallise or unmix.", "cell": "Number 4 of 6. One cell's values scatter about the glass's.", "atoms_in_the_cell": {"Ge": 15, "O": 68, "Si": 19}, "structure": {"method": "A learned potential's quench, last relaxed in r²SCAN+rVV10 by our DFT code.", "cubic_cell_side_angstrom": 11.531, "positions_angstrom": {"Ge": [[3.37, 6.73, 8.01], [6.39, 4.0, 3.87], [1.46, 1.7, 8.38], [10.77, 3.89, 8.0], [3.78, 3.84, 2.27], [11.32, 6.25, 10.27], [5.48, 7.96, 6.01], [8.84, 4.71, 0.12], [11.0, 2.46, 3.62], [1.61, 8.35, 11.34], [3.33, 0.8, 3.48], [1.36, 5.3, 6.26], [11.18, 8.34, 2.0], [6.28, 6.96, 3.41], [1.08, 5.43, 3.14]], "O": [[4.05, 10.78, 2.93], [6.26, 9.51, 6.1], [7.01, 2.25, 8.74], [10.2, 8.98, 7.17], [5.99, 0.38, 10.4], [4.1, 10.9, 0.3], [6.66, 11.12, 8.13], [10.92, 7.58, 9.23], [6.63, 6.69, 6.43], [1.46, 6.07, 4.72], [3.99, 7.89, 6.87], [4.67, 2.6, 7.04], [11.36, 2.28, 8.23], [9.29, 3.57, 1.34], [7.33, 5.4, 0.62], [9.1, 10.41, 0.17], [8.56, 0.38, 9.68], [5.28, 6.44, 10.94], [7.22, 5.53, 3.82], [5.56, 9.17, 10.61], [6.97, 4.93, 8.46], [0.57, 6.9, 2.36], [11.45, 8.52, 0.3], [2.55, 4.0, 6.23], [7.3, 8.35, 3.59], [11.42, 1.2, 2.48], [9.08, 3.64, 7.7], [1.71, 6.45, 7.56], [8.57, 10.88, 6.3], [2.4, 4.89, 2.15], [6.21, 7.48, 8.79], [11.22, 10.99, 5.74], [3.64, 7.67, 9.47], [9.52, 8.0, 2.34], [11.39, 4.74, 9.4], [6.31, 0.64, 5.88], [8.69, 6.92, 8.09], [1.71, 9.72, 10.27], [0.0, 9.98, 2.6], [1.44, 6.67, 10.8], [2.63, 2.96, 8.63], [8.31, 1.12, 1.36], [0.09, 11.39, 0.27], [5.51, 6.76, 1.89], [6.93, 2.97, 2.56], [9.26, 2.37, 3.61], [4.69, 4.35, 3.68], [3.25, 2.16, 2.31], [10.06, 5.94, 11.48], [11.29, 4.71, 6.54], [2.05, 11.41, 1.77], [4.12, 5.12, 8.03], [0.09, 2.01, 5.18], [10.85, 10.7, 9.54], [1.56, 0.68, 9.76], [4.33, 1.62, 4.64], [8.78, 9.21, 9.38], [8.56, 3.75, 10.24], [8.57, 10.48, 2.75], [4.83, 4.32, 0.93], [11.47, 4.1, 3.25], [6.62, 10.59, 1.01], [9.63, 9.11, 4.69], [1.89, 0.28, 4.37], [2.69, 8.84, 1.17], [4.97, 7.46, 4.43], [6.51, 3.14, 5.35], [1.71, 0.78, 6.92]], "Si": [[5.44, 1.98, 5.75], [0.69, 10.99, 10.35], [7.88, 3.63, 8.78], [6.96, 10.88, 6.57], [8.74, 8.99, 3.37], [7.05, 0.7, 9.22], [8.14, 11.05, 1.31], [7.15, 6.46, 7.95], [9.93, 10.04, 5.99], [9.34, 10.56, 10.1], [3.25, 10.36, 1.55], [5.19, 7.74, 10.0], [0.43, 11.37, 1.84], [5.59, 10.64, 11.31], [8.44, 2.49, 2.21], [9.64, 8.18, 8.46], [0.84, 0.6, 5.56], [5.74, 5.66, 0.72], [3.54, 3.68, 7.49]]}}, "density": {"method": "The volume that VASP's r²SCAN+rVV10 gave after the learned potential's quench.", "known_error": "It was 4% from the measured density (root mean square) in 45 oxide glasses and dense films.", "g_per_cm3": 2.94}, "thermal_conductivity": {"method": "Calculated by the harmonic theory of Allen and Feldman, in r²SCAN+rVV10 without spin, by our plane-wave PAW DFT code. That relaxed the cell's atoms again at its volume, to 0.003 eV/Å, and found its force constants by perturbation theory, at 500 eV and Γ. They were interpolated to 4×4×4 wavevectors, with the long-ranged forces of the Born charges. A mode's diffusivity sums its couplings to the others by the heat flux, and we gave that sum's delta function a Gaussian's standard deviation of 1.3 meV, which is four spacings of the lower half of the modes. The modes have Bose–Einstein statistics, and the structure is frozen at every temperature. Anharmonicity, the long free paths of sound waves, any electrons' heat and a film's interfaces are left out.", "known_error": "It usually reads low, and it failed its check on films. For about 55 bulk oxide glasses at room temperature, it gave a median 0.8 of the measured value, and 0.65 to 1.1 for eight in ten. About a quarter of those were measured as diffusivities, which we multiplied by our own heat capacities. For 19 oxide and nitride films the median was 0.8 too, but that range was 0.5 to 1.6, and it predicted the changes between one laboratory's films no better than assuming none. In–Zn and In–Ga–Zn oxides read 0.45 to 0.75, and no oxide of Hf or Zr could be checked. Other temperatures are nearly unchecked, and the cold values can be much lower still, as Si₃N₄'s was at 100 K.", "at_300_k_w_per_m_k": 0.749, "along_x_y_and_z_at_300_k_w_per_m_k": [0.649, 0.887, 0.712], "by_temperature_w_per_m_k": {"100 K": 0.436, "150 K": 0.57, "200 K": 0.653, "250 K": 0.709, "300 K": 0.749, "400 K": 0.803, "500 K": 0.836, "600 K": 0.858}}, "dielectric_response": {"method": "Perturbation theory in r²SCAN+rVV10 by our DFT code, on a shifted 2×2×2 mesh, with the ions' part from the harmonic modes at Γ. One soft mode can dominate that part in a cell.", "known_error": "These weren't themselves checked against measurements. In 356 oxide cells both constants were a median 2% above those of a method in VASP, whose static constant erred by about 25% against measured oxides. That one was 1.6 to 1.8 times too high for five of nine films with much La or Zr, and only 0.4 to 0.6 of the four highest measured constants, those of Nb₂O₅, SrTa₂O₆, LaLuO₃ and a bismuth borate.", "electronic_dielectric_constant": 2.39, "static_dielectric_constant": 4.74, "mean_born_charges_e": {"Ge": 3.25, "O": -1.64, "Si": 3.32}}, "run_times": ["r²SCAN+rVV10 relaxation, perturbation theory with a field and Allen–Feldman sums in our DFT code (102 atoms): 542 s on 16 vCPUs (AMD EPYC)."]}